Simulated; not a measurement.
{"formula": "FeSn2", "space_group": "I4/mcm", "property": "optical response and colour of a metal", "method": {"name": "r²SCAN", "program": "dft", "known_error": "In our tests on 21 metals, its reflectance near 633 nm missed the measured one by 4 percentage points in the median, but by 19 to 28 in copper, TiN and AuAl₂, and in an earlier test by 38 in VN."}, "notes": ["The spectrum is that of independent particles, without local fields or spin–orbit coupling. The free electrons' damping isn't calculated, but taken as 0.1 eV. The transitions between bands are smeared by 0.1 eV, and their lifetimes, which would smooth peaks and dips, are left out.", "A reflectance is a flat surface's at normal incidence, and the colour is that of its mirror reflection in daylight. They and ε are means over polarisations. The film is free-standing and has that mean ε, and the sunlight is AM1.5G. The sphere is far smaller than the wavelength, and a value for a range is a mean over photon energy.", "These are the figures of the magnetic order that is given, and can change much with that order. The plasma energy and colour can be far off if the moments are false.", "The lowest plasmon is taken as the first energy at which ε₁ rises through zero with an ε₂ under 2, or under 5 if that zero is sharp. The strongest peak of energy loss can lie far higher. Over 8 eV ε₁ often grazes zero, so the plasmon can be many eV wide, and another zero could have counted. Its energy hasn't been tested against measurement.", "The remaining notes are on the crystal's structure and ground state.", "r²SCAN puts the magnetic metals Cr, Fe and Co too low in energy beside many of their compounds, so one that has been made can seem unstable, most of all where that element is among its competing phases. r²SCAN puts grey tin, the reference for Sn, about 0.1 eV per atom too far below white tin, the metal (against the real difference in Mehl et al., arXiv:2010.07168). So a metal's formation energy can be about 0.1 eV too high for each Sn atom, as our fit to measured intermetallics also finds, with a wide scatter. That changes its energy above the hull only where elemental Sn is a competing phase.", "r²SCAN can give a metal moments that are too large, or that the real one lacks, and can choose the wrong order."], "structure": {"cell": {"a": 6.589, "c": 5.311}, "sites": [["Fe", "4a", 0, 0, 0.25], ["Sn", "8h", 0.1611, 0.6611, 0]], "relaxed_in": "r²SCAN", "starting_structure": "a measured one from the Crystallography Open Database"}, "values": {"unscreened_plasma_energy_of_free_electrons_eV": 2.77, "least_unscreened_plasma_energy_over_polarisations_eV": 2.57, "polarisation_of_plasmon_and_onset": "across c", "lowest_plasmon_eV": 15.26, "interband_onset_eV": null, "reflectance_percent": {"450 nm": 68, "550 nm": 62, "633 nm": 63, "650 nm": 62}, "permittivity_at_633_nm": {"ε1": 12, "ε2": 44}, "interband_ε2": {"0.5 eV": 42, "0.75 eV": 54, "1 eV": 43, "1.25 eV": 42, "1.5 eV": 39, "2 eV": 45, "3 eV": 24, "5 eV": 9.8}, "colour_CIELAB": {"L*": 84, "a*": 1, "b*": -3, "C*": 3}, "sunlight_absorbed_by_an_opaque_piece_percent": 37, "daylight_through_a_10_nm_film_percent": 9, "width_of_hyperbolic_range_eV": 0.0, "absorption_of_a_small_sphere_in_water_um2_per_um3": {"400 to 700 nm": 7.3, "700 to 1350 nm": 2.7}, "mean_interband_ε2_from_800_to_2500_nm": 45}, "ground_state": {"method": "r²SCAN", "program": "dft", "energy_above_hull_meV_per_atom": 124, "magnetic_order": "antiferromagnetic"}, "notes_on_the_results": {"notes": ["The free electrons' plasma energy is 2.77 eV (2.9 across c and 2.6 along c). The plasmon is given for light polarised across c, where the crystal conducts best. That polarisation's ε₁ first rises through zero at 0.34 eV, but with an ε₂ of 50 that is too damped to count as a plasmon. The lowest zero that is sharp, or has little loss, is the plasmon at 15.26 eV.", "Up to 8 eV, the mean ε₂ of the transitions between bands has a local peak of 56 at 0.8 eV. For light polarised across c, the ε₂ of the transitions between bands is already over 1 at 0.3 eV, the lowest energy that is looked at, so no onset is given. A clear window, in which it stays under 1 just above the plasmon, is looked for only where the plasmon lies under 5 eV.", "The absorption of a small sphere of it in water has no strong, clear peak between 0.5 and 5 eV, but rises to 42 μm² per μm³ by 5 eV. The sphere's plasmon needs ε₁ near −3.5 and a small ε₂."]}, "run_times": {"this_property": ["r²SCAN single point with independent-particle optics (12 atoms, 384 k-points, 87 empty bands, spin-polarised): 94 min on 16 vCPUs (Intel Xeon)."]}}